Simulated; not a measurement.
{"formula": "BaZn2(BO3)2", "space_group": "P-1", "property": "Bader charges", "method": {"name": "r²SCAN, with Bader's analysis of the density", "program": "our DFT code", "known_error": "In our tests on over 100 crystals, our DFT code's and VASP's mean charges of an element differed by 0.01 e in the median, and by about 0.3 e at most, in perchlorates, where our DFT code's match a calculation with all the electrons."}, "notes": ["A Bader charge is not an oxidation state: in a salt it's usually smaller, and in an alloy it also counts how the atoms share the space.", "Our own script averages the atoms' charges, and gives any maximum of the density on a bond between two like atoms of a non-metal or metalloid to those atoms.", "The remaining notes are on the crystal's structure and ground state.", "The gap in r²SCAN is typically 20 to 30% too narrow, by our tests."], "caution": "The crystal's structure or ground state is in some doubt; see the notes after the results.", "structure": {"cell": {"a": 4.964, "b": 5.14, "c": 6.901, "alpha": 86.95, "beta": 72.48, "gamma": 62.17}, "sites": [["Ba", "1a", 0, 0, 0], ["Zn", "2i", 0.439, 0.3073, 0.6414], ["B", "2i", 0.2578, 0.3154, 0.279], ["O", "2i", 0.0186, 0.5497, 0.2283], ["O", "2i", 0.3105, 0.032, 0.2489], ["O", "2i", 0.4819, 0.3506, 0.3439]], "relaxed_in": "r²SCAN", "starting_structure": "a calculated one from the Alexandria database"}, "values": {"mean_charges_e": {"Ba": 1.67, "Zn": 1.34, "B": 2.41, "O": -1.53}, "mean_basin_volumes_Å3": {"Ba": 24.6, "Zn": 11.3, "B": 1.6, "O": 16.2}}, "ground_state": {"method": "r²SCAN", "program": "our DFT code", "energy_above_hull_meV_per_atom": 38, "magnetic_order": "none"}, "notes_on_the_results": {"notes": ["The remaining notes are on the crystal's structure and ground state.", "Another structure of this formula, a measured one (COD 1511004) in space group P2_12_12_1, lies 33 meV per atom below the crystal."]}, "run_times": {"this_property": ["Our DFT code, r²SCAN single point with Bader charges (11 atoms, 280 k-points): 10 s on 16 vCPUs (AMD EPYC)."]}}